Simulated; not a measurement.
{"formula": "HfAl8", "space_group": "I4/mmm", "property": "relaxed structure and formation energy", "method": {"name": "r²SCAN", "program": "dft", "known_error": "On alloys and other crystals with few anions or none in our tests, it missed measured formation enthalpies by 0.05 eV per atom and volumes by 1.5% on average. Its competing phases and elements may have used any of our builds. Put on one zero, their energies agreed within 0.13 meV per atom in nine of ten, but about one magnetic run in fifty ended in another state."}, "notes": ["A learned potential took the relaxation's first steps, and DFT finished it. No distortion of lower symmetry was looked for, except any that an order of spins or orbitals brings, so the crystal may be unstable against one.", "The values with spin–orbit coupling rest on a further run, with no atom moved. All the others leave it out.", "The hull is built from a list of measured and predicted phases of these elements, in the same method. Most of those were relaxed by a learned potential and then loosely by DFT, which in a few left the potential's cell as it was.", "In our tests the cohesive energies of 22 transition metals missed by 0.4 eV per atom on average, and a compound carries its elements' errors in proportion.", "The states at the Fermi level are averaged over about 0.1 eV.", "A label such as Al1 counts that element's sites, in the structure's order.", "The formation energy is relative to hcp Hf and fcc Al.", "Our list of phases has no other structure of this formula, so none was compared."], "values": {"formation_energy_eV_per_atom": -0.093, "energy_above_hull_meV_per_atom": 102, "cohesive_energy_eV_per_atom": 3.99, "band_gap_eV": 0.0, "states_at_fermi_level_per_eV_per_atom": 0.48, "unenhanced_sommerfeld_coefficient_mJ_per_K2_per_mol_of_atoms": 1.13, "density_g_per_cm3": 4.39, "volume_Å3_per_atom": 16.56, "magnetic_order": "none", "formation_energy_with_spin_orbit_eV_per_atom": -0.093, "band_gap_with_spin_orbit_eV": 0.0, "states_at_fermi_level_with_spin_orbit_per_eV_per_atom": 0.48, "dimensions_of_bonding": 3, "is_polar": false, "nearest_neighbours_Å": {"Al–Al": 2.82, "Hf–Al": 2.87}, "neighbours": {"Hf": "12 Al (8 at 2.87 and 4 at 2.90 Å) [cuboctahedron]", "Al1": "10 Al (2 at 2.82, 6 at 2.86 and 2 at 2.91 Å) and 2 Hf at 2.87 Å [cuboctahedron]", "Al2": "11 Al (4 at 2.83, 1 at 2.84 and 6 at 2.86 Å) and 1 Hf at 2.90 Å [cuboctahedron]"}, "lowest_mixture_of_other_formulas": [{"formula": "Al", "share_of_atoms": 0.556}, {"formula": "HfAl3", "space_group": "I4/mmm", "share_of_atoms": 0.444, "formation_energy_eV_per_atom": -0.439, "structure_is_from": "the Materials Project"}], "energy_above_that_mixture_meV_per_atom": 102}, "structure": {"cell": {"a": 8.626, "c": 4.007}, "sites": [["Hf", "2a", 0, 0, 0], ["Al", "8h", 0.3313, 0.3313, 0], ["Al", "8i", 0.3357, 0, 0]], "relaxed_in": "r²SCAN", "before_relaxation": {"source": "a calculated one from the Alexandria database", "space_group": "I4/mmm", "cell": {"a": 8.694, "c": 4.056}, "sites": [["Hf", "2a", 0, 0, 0], ["Al", "8h", 0.3317, 0.3317, 0], ["Al", "8i", 0.3352, 0, 0]]}}, "notes_on_the_results": {"notes": ["No lower state came from starting with parallel or opposed spins."]}, "run_times": {"relaxation_and_ground_state": ["The learned potential PET-MAD, first guess at the structure, which DFT may not use (9 atoms): 16 s on 4 vCPUs (Intel Xeon).", "r²SCAN single point, 6 runs: from 5 s (9 atoms, 192 k-points, light settings) to 11 s (9 atoms, 192 k-points, spin-polarised, light settings) on 4 vCPUs, summing to 55 s.", "r²SCAN single point, 2 runs (18 atoms, 96 k-points, spin-polarised, light settings): 7 to 8 s each on 16 vCPUs (AMD EPYC).", "r²SCAN relaxation, 2 runs (9 atoms): 7 s (320 k-points, 8 steps) and 9 s (648 k-points, 4 steps) on 16 vCPUs (AMD EPYC).", "r²SCAN single point with band energies (9 atoms, 320 k-points, bands at 150 k-points): 5 s on 16 vCPUs (AMD EPYC).", "r²SCAN single point with density of states (9 atoms, 192 k-points, 1,536-point k-mesh for the density of states): 10 s on 4 vCPUs (AMD EPYC).", "r²SCAN+SOC single point with density of states (9 atoms, 192 k-points, 1,536-point k-mesh for the density of states): 15 s on 16 vCPUs (AMD EPYC).", "Together these used 19 vCPU-minutes."]}}